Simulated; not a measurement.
{"formula": "NaCrV2O7", "space_group": "C2", "property": "electric field gradients and quadrupole couplings", "method": {"name": "r²SCAN+U (U = 1 eV on Cr and 1 eV on V)", "program": "dft", "known_error": "In our tests on 74 crystals, none a known magnet or with a U, 83 quadrupole couplings lay typically 10% from the measured ones, but small ones can be far off, and in four salts with nearly degenerate d orbitals Fe's Mössbauer splittings were mostly 1.6 to 3 times too large."}, "notes": ["The gradients are for atoms at rest. Vzz is the tensor's principal value of largest size. A coupling is the size of eQVzz/h, for the isotope's tabulated quadrupole moment Q (Stone, IAEA, INDC(NDS)-0833, 2021). A site's number counts its element's sites in the structure's order.", "The gradients are those of the magnetic state, whose order, uneven filling of the orbitals or slight distortion can give a site a gradient or an asymmetry that the structure's symmetry forbids. Where it makes a site's atoms differ, the largest is given. An NQR line leaves out the hyperfine field of that order, which would split it.", "The remaining notes are on the crystal's structure and ground state.", "In our tests on oxides, the gap in r²SCAN with a U missed measured ones by 0.5 eV on average, and was about as often too wide as too narrow.", "r²SCAN+U can choose the wrong magnetic order, or give one to a crystal that really has none."], "caution": "Some of these results are doubtful; see the notes after them.", "structure": {"cell": {"a": 7.135, "b": 8.259, "c": 4.753, "beta": 102.84}, "sites": [["Na", "2a", 0, 0, 0], ["Cr", "2a", 0, 0.6129, 0], ["V", "4c", 0.2092, 0.2652, 0.4181], ["O", "2b", 0, 0.1736, 0.5], ["O", "4c", 0.1225, 0.785, 0.2695], ["O", "4c", 0.1469, 0.4445, 0.2569], ["O", "4c", 0.2177, 0.6349, 0.811]], "relaxed_in": "r²SCAN+U (U = 1 eV on Cr and 1 eV on V)", "starting_structure": "a calculated one from the Open Quantum Materials Database"}, "values": {"sites": {"Na": {"Vzz_1e21_V_per_m2": 1.65, "asymmetry": 0.55, "Vzz_axis": "at 74° to its shortest bond (to O)", "isotope": "23Na", "quadrupole_coupling_size_MHz": 4.15, "highest_NQR_line_MHz": 2.17}, "Cr": {"Vzz_1e21_V_per_m2": -0.81, "asymmetry": 0.25, "isotope": "53Cr", "quadrupole_coupling_size_MHz": 2.95, "highest_NQR_line_MHz": 1.49}, "V": {"Vzz_1e21_V_per_m2": 4.42, "asymmetry": 0.6, "isotope": "51V", "quadrupole_coupling_size_MHz": 5.55, "highest_NQR_line_MHz": 1.15}, "O1": {"Vzz_1e21_V_per_m2": 3.59, "asymmetry": 0.37, "isotope": "17O", "quadrupole_coupling_size_MHz": 2.22, "highest_NQR_line_MHz": 0.651}, "O2": {"Vzz_1e21_V_per_m2": 4.08, "asymmetry": 0.21, "isotope": "17O", "quadrupole_coupling_size_MHz": 2.52, "highest_NQR_line_MHz": 0.751}, "O3": {"Vzz_1e21_V_per_m2": 4.0, "asymmetry": 0.77, "isotope": "17O", "quadrupole_coupling_size_MHz": 2.48, "highest_NQR_line_MHz": 0.68}, "O4": {"Vzz_1e21_V_per_m2": -4.01, "asymmetry": 0.9, "isotope": "17O", "quadrupole_coupling_size_MHz": 2.48, "highest_NQR_line_MHz": 0.667}}}, "ground_state": {"method": "r²SCAN+U", "program": "dft", "energy_above_hull_meV_per_atom": 10, "magnetic_order": "antiferromagnetic"}, "notes_on_the_results": {"notes": ["Where the asymmetry is near 1, Vzz's sign and axis say little."]}, "run_times": {"this_property": ["r²SCAN+U single point with electric field gradients (22 atoms, 144 k-points, spin-polarised): 41 s on 16 vCPUs (Intel Xeon)."]}}